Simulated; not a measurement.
{"formula": "MoP4", "space_group": "C2/c", "property": "Seebeck coefficient against doping and temperature", "of": {"carriers": "holes"}, "method": {"name": "Boltzmann equation at a constant relaxation time, on HSE06's bands with spin–orbit coupling, as our own script fitted them to its levels and r²SCAN's", "program": "The DFT code and BoltzTraP2 26.3.1", "known_error": "In our tests on five undoped semimetals at 300 K, it had the wrong sign in two, and missed the measured coefficients by 8 to 79 μV/K, while it gave another, Fe₂VAl, a false gap of about 1 eV. In later tests with the DFT code on ScAs and WSi₂, whose bands overlap by over 1 eV, it had the right signs, and missed their small coefficients by up to 7 μV/K. Our only test on a doped crystal whose bands overlap by over 0.1 eV in r²SCAN was Cu₃SbSe₄, which is really a semiconductor, and there it missed measured coefficients by up to 370 μV/K."}, "notes": ["BoltzTraP2 interpolated the bands from 576 k-points that symmetry leaves distinct, and misses further points near the edges by about 1 meV.", "Each mass is that of one parabolic band with as many holes and the same conductivity or Seebeck coefficient. Those are of the holes alone, and count the undoped crystal's own among them.", "The values without an axis are for grains of all orientations side by side. In so low a symmetry the axes are the conductivity's principal ones, which are found anew at each doping and temperature.", "While one sign of carrier conducts, the coefficient depends on how the relaxation time changes with energy, and not on its length. The second set of values has scattering in proportion to the density of states, which in doped crystals missed measurements by more, nearly always falling short, and sometimes had the wrong sign.", "Doping only moves the Fermi level in the static crystal's bands, which is crude at 10²¹ per cm³. Phonon drag and polarons are left out, and whether the crystal can be so doped or so heated isn't calculated.", "The remaining notes are on the crystal's structure and ground state.", "The measured crystal that matches it was made under high pressure, and may be only metastable at normal pressure."], "caution": "Some of these results are doubtful; see the notes after them.", "values": {"net_doping_per_cm3": [1e+18, 1e+19, 1e+20, 1e+21], "seebeck_coefficient_microvolt_per_K": {"300 K": [-10, 111, 84, 22], "600 K": [-27, 10, 122, 45], "900 K": [-27, -11, 99, 68]}, "seebeck_coefficient_with_scattering_by_density_of_states_microvolt_per_K": {"300 K": [-44, 46, 63, 1], "600 K": [3, 23, 86, 2], "900 K": [24, 32, 74, 7]}, "seebeck_coefficient_by_axis_microvolt_per_K": {"best conducting": {"300 K": [118, 178, 87, 22], "600 K": [130, 148, 137, 42], "900 K": [130, 138, 152, 62]}, "second": {"300 K": [-130, 78, 81, 17], "600 K": [-132, -79, 114, 37], "900 K": [-120, -97, 75, 61]}, "third": {"300 K": [-50, -39, 75, 37], "600 K": [-113, -115, 49, 79], "900 K": [-136, -137, -63, 114]}}, "conductivity_over_relaxation_time_1e18_per_ohm_m_s": {"300 K": [0.83, 0.98, 6.3, 45], "600 K": [3.0, 3.0, 6.5, 45], "900 K": [6.1, 6.1, 7.9, 44]}, "conductivity_over_relaxation_time_by_axis_1e18_per_ohm_m_s": {"best conducting": {"300 K": [1.0, 1.6, 12, 85], "600 K": [3.5, 3.9, 12, 84], "900 K": [7.1, 7.5, 13, 81]}, "second": {"300 K": [0.93, 0.9, 5.6, 35], "600 K": [3.3, 3.1, 5.7, 34], "900 K": [6.5, 6.3, 7.0, 33]}, "third": {"300 K": [0.53, 0.5, 1.6, 15], "600 K": [2.2, 2.1, 1.9, 16], "900 K": [4.7, 4.5, 3.4, 17]}}, "undoped_seebeck_coefficient_microvolt_per_K": {"300 K": -27, "600 K": -31, "900 K": -29}, "undoped_seebeck_coefficient_with_scattering_by_density_of_states_microvolt_per_K": {"300 K": -53, "600 K": 1, "900 K": 23}, "undoped_seebeck_coefficient_by_axis_microvolt_per_K": {"best conducting": {"300 K": 106, "600 K": 127, "900 K": 130}, "second": {"300 K": -146, "600 K": -137, "900 K": -123}, "third": {"300 K": -59, "600 K": -114, "900 K": -135}}, "undoped_conductivity_over_relaxation_time_1e18_per_ohm_m_s": {"300 K": 0.84, "600 K": 3.0, "900 K": 6.1}, "undoped_conductivity_over_relaxation_time_by_axis_1e18_per_ohm_m_s": {"best conducting": {"300 K": 1.0, "600 K": 3.5, "900 K": 7.1}, "second": {"300 K": 0.97, "600 K": 3.4, "900 K": 6.5}, "third": {"300 K": 0.54, "600 K": 2.3, "900 K": 4.8}}, "undoped_carriers_of_each_sign_per_cm3": {"300 K": 5.5e+18, "600 K": 2.2e+19, "900 K": 4.9e+19}, "fermi_level_below_the_valence_band_top_eV": {"300 K": [-0.02, 0.0, 0.11, 0.5], "600 K": [-0.02, -0.01, 0.09, 0.49], "900 K": [-0.02, -0.01, 0.08, 0.47]}, "conductivity_mass_in_electron_masses": {"300 K": [0.46, 0.46, 0.45, 0.62], "600 K": [0.46, 0.46, 0.46, 0.63], "900 K": [0.47, 0.47, 0.48, 0.64]}, "seebeck_mass_in_electron_masses": {"300 K": [0.71, 0.7, 0.63, 0.74], "600 K": [0.64, 0.64, 0.61, 0.76], "900 K": [0.61, 0.61, 0.6, 0.78]}, "highest_power_factor_over_relaxation_time_1e10_W_per_m_K2_s": {"300 K": 4.8, "600 K": 11, "900 K": 21}, "doping_at_that_power_factor_per_cm3": {"300 K": 6e+19, "600 K": 2e+20, "900 K": 1e+21}, "seebeck_coefficient_at_that_power_factor_microvolt_per_K": {"300 K": 114, "600 K": 104, "900 K": 68}, "with_a_coefficient_of_at_least_100_microvolt_per_K": {"highest_power_factor_over_relaxation_time_1e10_W_per_m_K2_s": {"900 K": 18}, "doping_at_that_power_factor_per_cm3": {"900 K": 3e+20}, "seebeck_coefficient_at_that_power_factor_microvolt_per_K": {"900 K": 101}}, "gap_of_these_bands_eV": 0.03}, "structure": {"cell": {"a": 5.324, "b": 11.167, "c": 5.861, "beta": 110.8}, "sites": [["Mo", "4e", 0, 0.0595, 0.25], ["P", "8f", 0.222, 0.2769, 0.811], ["P", "8f", 0.2207, 0.4064, 0.3164]], "relaxed_in": "r²SCAN", "starting_structure": "a measured one from the Crystallography Open Database"}, "ground_state": {"method": "r²SCAN", "program": "dft", "energy_above_hull_meV_per_atom": 0, "magnetic_order": "none"}, "notes_on_the_results": {"notes": ["The bands are r²SCAN's, corrected by a fit to HSE06's own levels at 96 k-points. Near the edges the fit misses a point that is left out of it by about 18 meV, on average.", "The bands have a gap of 0.03 eV, against an overlap of 0.22 eV in r²SCAN with spin–orbit coupling. A narrow gap or an overlap can change much with the method, and these results with it.", "Within 0.3 eV of their top, the valence bands have maxima at Γ (one valley). Near the conduction band's bottom the fit misses one of HSE06's own levels by 30 meV.", "If the real crystal has a gap, even HSE06 may leave it too narrow or closed, since the structure was relaxed without one, which can move the bonds that set it.", "The undoped crystal's own electrons and holes change the coefficient by 10 μV/K or more up to 10¹⁹ per cm³ at 300 K, up to 10²⁰ at 600 K and up to 10²⁰ at 900 K, and the second set's often at heavier doping and lower temperature too. Those values, of which some even have their sign reversed, hang on the gap, and on giving electrons and holes the same relaxation time.", "The undoped values hang on the gap, and the coefficient above all on the assumption that electrons and holes have the same relaxation time. At 600 and 900 K the two sets disagree even in its sign, so the bands alone don't settle it.", "The highest power factor is sought among the dopings of 10¹⁷ to 10²¹ per cm³ that give the coefficient the carriers' own sign, and leave the Fermi level within 0.5 eV of the gap. At 900 K it is still rising at one of those limits. At 900 K its coefficient is under 100 μV/K in size, so the carriers' own conduction of heat would leave a poor thermoelectric."]}, "run_times": {"this_property": ["r²SCAN+SOC single point with band energies, 9 runs (10 atoms, 420 k-points): from 13 s (bands at 15 k-points) to 34 s (bands at 148 k-points) on 16 vCPUs (AMD EPYC), summing to 3.8 min.", "Gaussian-process model of a hybrid's correction to the bands, 5 runs: 1 to 2 s each on 4 vCPUs (Intel Xeon), summing to 6 s.", "HSE06+SOC single point with band energies, 4 runs (10 atoms, 36 k-points, light settings): from 5.9 min to 12 min (both of those: bands at 19 k-points) on 16 vCPUs (AMD EPYC), summing to 32 min.", "BoltzTraP2, band interpolation and Boltzmann transport (10 atoms, 5 bands, 576 irreducible k-points): 27 s on 4 vCPUs (Intel Xeon).", "BoltzTraP2, band interpolation and search for valleys (10 atoms, 5 bands, 576 irreducible k-points): 23 s on 4 vCPUs (Intel Xeon).", "Together these used 9.5 vCPU-hours."]}}